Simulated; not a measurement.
{"formula": "CdIn2GeN4", "space_group": "I-42m", "property": "Raman spectrum", "method": {"name": "harmonic modes at Γ, from force constants, Born charges and Raman tensors by perturbation theory in r²SCAN, with Placzek's formula for a powder's areas at 532 nm and 300 K, off resonance", "program": "The DFT code, with our own scripts for the modes, their symmetries and their areas", "known_error": "In our tests on 40 insulators, half of 110 measured Raman lines were met within 1.4%, and nine in ten within 7%."}, "notes": ["Strongest means of largest area. Widths aren't calculated, and a narrow line may stand taller.", "Only a few kinds of bond are examined in naming a mode's motion, so it may also stretch others."], "caution": "Some of these results are doubtful; see the notes after them.", "values": {"lines_allowed_by_symmetry": 14, "strongest_line_cm-1": null, "strongest_line_percent_of_area": null, "strongest_line_efficiency_1e-9_per_cm_per_sr": null, "total_efficiency_1e-9_per_cm_per_sr": null, "lines": [{"frequency_cm-1": 117, "symmetry": "E", "area_percent_of_strongest": null, "kinetic_energy_and_motion": "Cd 58%, In 35%"}, {"frequency_cm-1": 122, "symmetry": "B2", "area_percent_of_strongest": null, "kinetic_energy_and_motion": "Cd 73%"}, {"frequency_cm-1": 133, "symmetry": "B1", "area_percent_of_strongest": null, "kinetic_energy_and_motion": "In 97%"}, {"frequency_cm-1": 176, "symmetry": "E", "area_percent_of_strongest": null, "kinetic_energy_and_motion": "In 86%"}, {"frequency_cm-1": 233, "symmetry": "E", "area_percent_of_strongest": null, "kinetic_energy_and_motion": "Ge 54%, In 20%, Cd 16%"}, {"frequency_cm-1": 275, "symmetry": "B2", "area_percent_of_strongest": null, "kinetic_energy_and_motion": "Ge 53%, In 39%"}, {"frequency_cm-1": 426, "symmetry": "E", "area_percent_of_strongest": null, "kinetic_energy_and_motion": "N 88%; turns GeN₄ groups"}, {"frequency_cm-1": 428, "symmetry": "B2", "area_percent_of_strongest": null, "kinetic_energy_and_motion": "N 87%; bends GeN₄ groups"}, {"frequency_cm-1": 496, "symmetry": "A1", "area_percent_of_strongest": null, "kinetic_energy_and_motion": "N 100%; bends GeN₄ groups"}, {"frequency_cm-1": 520, "symmetry": "E", "area_percent_of_strongest": null, "kinetic_energy_and_motion": "N 88%; stretches In–N"}, {"frequency_cm-1": 595, "symmetry": "B1", "area_percent_of_strongest": null, "kinetic_energy_and_motion": "N 97%; bends GeN₄ groups"}, {"frequency_cm-1": 658, "symmetry": "B2", "area_percent_of_strongest": null, "kinetic_energy_and_motion": "N 91%; stretches Ge–N antisymmetrically"}, {"frequency_cm-1": 660, "symmetry": "E", "area_percent_of_strongest": null, "kinetic_energy_and_motion": "N 92%; stretches Ge–N antisymmetrically"}, {"frequency_cm-1": 707, "symmetry": "A1", "area_percent_of_strongest": null, "kinetic_energy_and_motion": "N 100%; stretches Ge–N symmetrically"}], "optical_modes_by_where_symmetry_allows_them": {"Raman": "2A1 + 2B1", "Raman and infrared": "4B2 + 6E", "neither Raman nor infrared": "A2"}, "mean_electronic_permittivity": 7.73}, "structure": {"cell": {"a": 4.97, "c": 9.271}, "sites": [["Cd", "2a", 0, 0, 0], ["In", "4d", 0, 0.5, 0.25], ["Ge", "2b", 0, 0, 0.5], ["N", "8i", 0.2158, 0.2158, 0.3821]], "relaxed_in": "r²SCAN", "starting_structure": "a calculated one from the Alexandria database"}, "ground_state": {"method": "r²SCAN", "program": "dft", "energy_above_hull_meV_per_atom": 13, "magnetic_order": "none"}, "notes_on_the_results": {"notes": ["In r²SCAN the least direct gap is only 0.45 eV, under our limit of 0.7 eV, below which a response of third order depends strongly on the gap, and may not be converged. So the lines' areas are unsettled, and nothing that rests on them counts as a value.", "By the unsettled areas, the line of largest area, at 496 cm⁻¹ and of symmetry A1, has an efficiency of 800 × 10⁻⁹ per cm and steradian, and 24% of the area of all the transverse lines. Together, they have 3327 × 10⁻⁹ per cm and steradian.", "The line at 520 cm⁻¹ is 95% as strong as the strongest, so a small error could make them change places.", "In the vibration at 496 cm⁻¹, with the largest move of an atom taken as 0.1 Å, the first-order changes of length include +0.03 Å for In–N (2.16 Å long) and −0.10 Å for Cd–N (2.28 Å long).", "With a least direct gap of only 0.45 eV in r²SCAN, the Raman strengths are rough, and in our test a gap of 1.2 eV gave ZnO the wrong strongest line. They grow fast as a gap narrows, so any error in the gap shows in them, and a laser of 2.33 eV that is near the real gap, or above it, gives other strengths, by resonance.", "Polar modes are given at their transverse frequencies, with only the Raman area that is scattered within about 15 cm⁻¹ of those. Their longitudinal and oblique waves scatter at other frequencies, up to 713 cm⁻¹, and are left out of the lines, the total and the shares.", "A separate calculation of its harmonic spectrum, by frozen waves, found no imaginary mode at its own wavevectors.", "The remaining notes are on the crystal's structure and ground state.", "In r²SCAN, a gap as narrow as this crystal's is often half the real one, or less."]}, "run_times": {"this_property": ["r²SCAN DFPT Γ-point phonons, permittivity and Born charges with their ground state (8 atoms, 400 k-points, further k-points of its own for the field's response): 52 s on 16 vCPUs (AMD EPYC).", "r²SCAN DFPT Raman tensors and χ⁽²⁾ with their ground state (8 atoms, 5×5×5 k-mesh, 9×9×9 k-mesh for the density and further k-points of its own for the field's response): 2.6 min on 16 vCPUs (AMD EPYC).", "Together these used 56 vCPU-minutes."]}}